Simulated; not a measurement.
{"formula": "Li2Ni2PtO6", "space_group": "C2/m", "property": "orbital make-up of the electronic states", "method": {"name": "r²SCAN+U (U = 2.4 eV on Ni), with Löwdin's projections of the states", "program": "our DFT code", "known_error": "In our tests on eleven compounds of Cr to Ni, VASP's U, which acts on other orbitals than our DFT code's, gave the d states 1 to 9 points more of the valence edge, in one made the lowest empty state another band's, and moved the d states' centre up by up to 0.4 eV and the anion's p down by up to 0.6 in the five where those were compared, while another choice of orbitals often changes a share by 10 to 60% of itself."}, "notes": ["Our DFT code projects the states on free atoms' orbitals, made orthogonal by Löwdin's method, and our own script averages over energy, so counts and shares are approximate.", "A shell's centre is the mean energy of the middle 80% of its filled states, over all its element's atoms, and its marks are the means around their 10% and 90% points. Its count includes its share of the bonds, so a formally empty shell has one too.", "What a shell has below the lowest energy that is counted, as in the 2s bands of N, O and F, is left out, so its count can be short.", "Energies are from the valence-band top, and states are counted down to −12 eV. A shell may have gaps between its marks, so its centre is a mean and needn't be a level. Weight in a distant band can pull a mark far out, and the centre too.", "The U lowers the filled states of the shell that it acts on and raises the empty ones, so these figures depend on its size.", "The shares of the highest filled and the lowest empty state are means over any states that are degenerate with them. Those within 0.3 eV can differ, since a flatter band nearby can outweigh that state.", "The rest of the states lies in shells that aren't named, such as most elements' outer s, or in no orbital, as between the atoms. Most metals' empty p shells aren't projected on, so their neighbours' counts and shares take in part of that weight.", "These states are calculated without spin–orbit coupling, which would split Pt 5d.", "The remaining notes are on the crystal's structure and ground state.", "In our tests on oxides, the gap in r²SCAN with a U missed measured ones by 0.5 eV on average, and was about as often too wide as too narrow.", "r²SCAN+U can choose the wrong magnetic order, or give one to a crystal that really has none."], "caution": "The crystal's structure or ground state is in some doubt; see the notes after the results.", "values": {"filled_shells": {"Ni 3d": {"electrons_per_atom": 8.1, "centre_eV": -3.76, "lower_mark_eV": -6.2, "upper_mark_eV": -1.8}, "Pt 5d": {"electrons_per_atom": 7.6, "centre_eV": -3.96, "lower_mark_eV": -6.9, "upper_mark_eV": -0.7}, "O 2p": {"electrons_per_atom": 5.0, "centre_eV": -3.77, "lower_mark_eV": -6.6, "upper_mark_eV": -1.1}}, "shares_within_0.3_eV_of_the_valence_band_top_percent": {"O 2p": 62, "Pt 5d": 24, "Ni 3d": 11, "the rest": 3}, "shares_within_0.3_eV_of_the_conduction_band_bottom_percent": {"O 2p": 51, "Ni 3d": 40, "Pt 5d": 4, "the rest": 5}, "shares_of_the_highest_filled_state_percent": {"O 2p": 64, "Pt 5d": 26, "Ni 3d": 9, "the rest": 2}, "shares_of_the_lowest_empty_state_percent": {"O 2p": 49, "Ni 3d": 46, "the rest": 6}}, "structure": {"cell": {"a": 5.216, "b": 8.655, "c": 5.115, "beta": 110.13}, "sites": [["Li", "4g", 0, 0.1885, 0], ["Ni", "4h", 0, 0.3366, 0.5], ["Pt", "2c", 0, 0, 0.5], ["O", "4i", 0.267, 0, 0.2979], ["O", "8j", 0.2169, 0.179, 0.7204]], "relaxed_in": "r²SCAN+U (U = 2.4 eV on Ni)", "starting_structure": "a calculated one from the Alexandria database"}, "ground_state": {"method": "r²SCAN+U", "program": "our DFT code", "energy_above_hull_meV_per_atom": 47, "magnetic_order": "antiferromagnetic"}, "notes_on_the_results": {"notes": ["The remaining notes are on the crystal's structure and ground state.", "In rougher runs, whose k-points may differ, another magnetic order lies only 0.8 meV per Ni above the one that is given, and has a gap in r²SCAN+U that is about 0.5 eV wider.", "The electrons with a U may settle in several states, and this is the lowest that a search found in this cell."]}, "run_times": {"this_property": ["Our DFT code, r²SCAN+U single point with density of states (22 atoms, 144 k-points, 1,008-point k-mesh for the density of states, spin-polarised): 90 s on 16 vCPUs (Intel Xeon)."]}}